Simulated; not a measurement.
{"formula": "Zn3InGaO6", "space_group": "R3m", "property": "point defect", "of": {"defect": "O vacancy", "site": ["O", "3a", 0, 0, 0.3481]}, "method": {"name": "HSE06 supercell at one k-point, with the atoms held where r²SCAN left them after a search in PBEsol, and corrected for its size", "program": "VASP 6.6.1, with our DFT code for the band gap and the permittivities, and pydefect 0.10.1 for the correction", "known_error": "Seven anion vacancies' levels were 0.5 eV from measured ones on average."}, "notes": ["The remaining notes are on the crystal's structure and ground state.", "The gap of an oxide of Zn, Cd, In or tetravalent Sn in r²SCAN is often half the real one."], "caution": "Some of these results are doubtful; see the notes after them.", "structure": {"cell": {"a": 3.288, "c": 41.393}, "sites": [["Zn", "3a", 0, 0, 0], ["Zn", "3a", 0, 0, 0.1243], ["Zn", "3a", 0, 0, 0.5197], ["In", "3a", 0, 0, 0.2599], ["Ga", "3a", 0, 0, 0.3955], ["O", "3a", 0, 0, 0.0624], ["O", "3a", 0, 0, 0.1719], ["O", "3a", 0, 0, 0.3481], ["O", "3a", 0, 0, 0.4431], ["O", "3a", 0, 0, 0.5671], ["O", "3a", 0, 0, 0.9528]], "relaxed_in": "r²SCAN", "starting_structure": "a calculated one from the Materials Project"}, "values": {"host_band_gap_eV": 2.8, "stable_charges": null, "transition_levels": [{"charges": "+2/0", "above_valence_band_eV": null, "below_conduction_band_eV": null}]}, "ground_state": {"method": "r²SCAN", "program": "our DFT code", "energy_above_hull_meV_per_atom": 14, "magnetic_order": "none"}, "notes_on_the_results": {"notes": ["Charges from +2 to 0 were calculated, in a supercell of 99 atoms whose images lie 9.9 Å apart. There, at one mean-value k-point, away from Γ, VASP relaxed nine defect structures with PBEsol, and then, with r²SCAN, the best at each charge that the defect held. A relaxation stops, often at its first step in the second functional, once it is predicted to gain under 4 meV more in the first or 8 meV in the second, and that gain is counted. One that runs out of steps may have up to 50 meV left. The size correction (after Kumagai and Oba) uses a static permittivity of 9.6 to 11.5 by axis. Of three sites it is on the one that is lowest at a charge of +2, by 0.65 and 1.86 eV in PBEsol. Its other charges were started only there, and on another site its levels may differ. Of the six sites that O has, only three were calculated.", "VASP then ran HSE06 on two of the defect's structures and on the perfect cell, with the atoms held. Those are the states that were stable in r²SCAN or might become so, and the hybrid hasn't tested any other charge. The valence-band top is the perfect cell's highest level, moved by r²SCAN's step from its k-point to the true top, and the gap of 2.8 eV is HSE06's by our DFT code.", "As the Fermi level rises through the gap, the defect's charge seems to go from +2 to 0. (+2/0) isn't settled: at a charge of +1, the search for a trapped electron found only one that has at most a quarter of its orbital on any one atom, and whose depth this method can't give. Whatever that state's energy, the charges +2 and 0 cross 2.41 eV above the valence-band top and 0.39 eV below the conduction-band bottom. The charge of 0 may not be stable at all, since the state at a charge of +1 may lie lower. No negative state was found to be stable in the gap.", "Counting from the valence-band top, the study from r²SCAN's energies, in the same gap, has (+2/0) unsettled at 2.39 eV. Not all of that study's levels are settled.", "At a charge of +2, its nearest Ga (at first 1.96 Å away) moves about 0.4 Å outwards, and its 3 nearest Zn (at first 1.99 Å away) move about 0.35 Å outwards. At a charge of 0, its nearest Ga (at first 1.96 Å away) moves about 0.3 Å outwards, and its 3 nearest Zn (at first 1.99 Å away) move about 0.3 Å inwards.", "No run was made at a negative charge, since the search stops where PBEsol shows no level of the defect's own for more electrons, so such a state isn't ruled out.", "HSE06 often makes so wide a gap too narrow, by a few tenths of an eV or, in the widest, by over 2 eV, so levels may lie further from one edge or both than is given, and one just inside the true gap may be missed."]}, "run_times": {"this_property": ["Our DFT code, r²SCAN single point (11 atoms, 100 k-points): 7 s on 4 vCPUs (Intel Xeon Platinum 8488C).", "Our DFT code, HSE06 single point with band energies (11 atoms, 100 k-points, bands at 1 k-point): 48 s on 16 vCPUs (AMD EPYC).", "Our DFT code, r²SCAN single point with band energies (11 atoms, 169 k-points, bands at 4 k-points): 10 s on 4 vCPUs (AMD EPYC).", "Our DFT code, r²SCAN DFPT Γ-point phonons, permittivity and Born charges with their ground state (11 atoms, 128 k-points, further k-points of its own for the field's response): 62 s on 16 vCPUs (AMD EPYC).", "pydefect, finite-size charge corrections, 12 runs: 2 to 4 s each on 4 vCPUs, summing to 33 s.", "Its runs, timed or not, include those on the perfect crystal, and the semilocal search for the defect's structures."]}}